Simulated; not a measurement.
{"formula": "SrCuF4", "space_group": "I4_1/a", "property": "magnetic ordering temperature, exchange couplings and magnons", "method": {"name": "r²SCAN+U (U = 3 eV on Cu) fit to collinear orders' energies, with a classical Monte Carlo", "program": "The DFT code and UppASD 6.0.2", "known_error": "Our tests had too few crystals with such spins to give its error."}, "notes": ["These values belong to the calculated collinear order, which may well not be the real one, and another order would have others.", "The couplings are from the energies of collinear orders, with the relaxed crystal held. 11 runs were made, in cells of up to 24 atoms. The k-meshes have 30 to 64 points.", "The Curie–Weiss temperature is much rougher than an ordering temperature, and can have the wrong sign where couplings compete.", "With the same couplings, quantum spins S would have mean-field and Curie–Weiss temperatures (S + 1)/S times as large as these classical ones.", "With a U the couplings and magnons may still be too strong. Classical spins order too low, which can hide that in the temperature.", "The remaining notes are on the crystal's structure and ground state.", "In our tests on five chlorides and bromides, the gap in r²SCAN with a U was up to 1.5 eV too narrow. We have tested no fluoride, whose gap may be several eV too narrow.", "r²SCAN+U can choose the wrong magnetic order, or give one to a crystal that really has none."], "caution": "The crystal's structure or ground state is in some doubt; see the notes after the results.", "values": {"neel_temperature_K": null}, "structure": {"origin_choice": 2, "cell": {"a": 5.634, "c": 10.885}, "sites": [["Sr", "4a", 0, 0.25, 0.125], ["Cu", "4b", 0, 0.25, 0.625], ["F", "16f", 0.1374, 0.0357, 0.3175]], "relaxed_in": "r²SCAN+U (U = 3 eV on Cu)", "starting_structure": "a calculated one from the Alexandria database"}, "ground_state": {"method": "r²SCAN+U", "program": "dft", "energy_above_hull_meV_per_atom": 69, "magnetic_order": "antiferromagnetic", "kind_of_order_is_decided_in_this_method": false}, "notes_on_the_results": {"notes": ["Without a U, this fit gave KCuF₃ five times its measured temperature, so with spins on Cu none of the figures below is given as a value.", "They are fitted to E = −Σ J e·e over pairs of unit vectors, so a positive J favours parallel spins. There are 4 couplings, out to 6.9 Å, which take in those of longer bonds. The fit has no separate term for one bond within that reach, at 6.86 Å, so its coupling is either missing or taken in by others. The fit misses the energies by 0.00 meV per spin, where those energies span 0.42 meV per spin. The spins are Cu 1.0 μB, by the orders' net moments.", "The chief couplings in meV, each with the first atom's number of such neighbours and how their spins lie: Cu–Cu −0.01 (4 at 3.92 Å, opposed), +0.01 (4 at 5.63 Å, parallel), 0.00 (8 at 6.75 Å, parallel), −0.09 (4 at 6.86 Å, opposed).", "All of one atom's couplings add up to: Cu +0.43 meV. In such a sum each counts as positive where it favours this order. In the model, parallel spins lie 0.41 meV per spin above this order, with the structure held.", "In the model this order is stable against every small turn, so no spiral, canting or other order lies lower.", "In a classical Monte Carlo (UppASD) it orders at 1.3 K, against 1.7 K in mean field. The Curie–Weiss temperature is −1.5 K for these classical spins.", "Magnons, by UppASD's linear spin-wave theory without anisotropy: their band is 0.91 meV wide, and long waves travel at 0.55 km/s in the fastest direction and 0.33 in the slowest.", "The remaining notes are on the crystal's structure and ground state.", "The crystal lies 69 meV per atom above another structure of this formula, a measured one (COD 1534089) in space group I4/mcm.", "The magnetic order is undecided, since the lowest states are too close to rank with confidence.", "The gap depends on the order: in r²SCAN+U and on the same k-points, another state, with a net moment of 1.0 μB per formula unit, has a gap that is 0.08 eV narrower."]}, "run_times": {"this_property": ["r²SCAN+U single point, 6 runs (spin-polarised): from 12 s (12 atoms, 4×4×4 k-mesh) to 87 s (24 atoms, 30 k-points) on 4 vCPUs (Intel Xeon), summing to 4.2 min.", "r²SCAN+U single point, 5 runs (24 atoms, spin-polarised): from 7 s to 11 s (both of those: 32 k-points) on 16 vCPUs, summing to 49 s.", "UppASD, classical Heisenberg Monte Carlo temperature scan with the model's ground state and spin waves (2 spins and 20 couplings per cell, supercells of some thousands of spins): 19 s on 16 vCPUs (AMD EPYC).", "Together these used 35 vCPU-minutes."]}}